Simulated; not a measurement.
{"formula": "WCl6", "space_group": "R-3", "property": "refractive index and optical absorption", "method": {"name": "r²SCAN+rVV10 by independent particles, moved to HSE06's gap, without excitons, local fields, phonons or spin–orbit coupling", "program": "dft", "known_error": "In our tests on three crystals of molecules or rare-gas atoms the refractive index was 6 to 9% too high, partly because their relaxed cells are denser than the measured ones."}, "notes": ["If p, d or f levels of W form a band edge, spin–orbit coupling mixes them, which can brighten a weak or forbidden transition, though not one that parity forbids.", "The onsets rest on HSE06's gap, which is too narrow in such crystals, and leave out excitons, which lower a real edge and so take back much of that error, or reverse it. In our two tests, that gap lay 0.3 and 0.4 eV above the measured edge of absorption."], "caution": "Some of these results are doubtful; see the notes after them.", "values": {"refractive_index_at_long_wavelengths": 2.37, "electronic_permittivity": 5.6, "refractive_index_at_589_nm": 2.73, "refractive_index_at_589_nm_by_polarisation": {"across c": 2.71, "along c": 2.78}, "birefringence_at_long_wavelengths": 0.036, "birefringence_at_589_nm": 0.071, "abbe_number": null, "onset_of_direct_absorption_at_1_per_μm_eV": 2.59, "onset_above_band_gap_eV": 0.0, "onset_of_direct_absorption_at_10_per_μm_eV": 2.76, "direct_absorption_at_589_nm_per_μm": 0, "efficiency_of_an_ideal_solar_cell_0.5_μm_thick_by_direct_absorption_percent": 10.6}, "structure": {"cell": {"a": 6.054, "c": 16.627}, "sites": [["W", "3a", 0, 0, 0], ["Cl", "18f", 0.0042, 0.3112, 0.0796]], "relaxed_in": "r²SCAN+rVV10", "starting_structure": "a measured one from the Crystallography Open Database"}, "ground_state": {"method": "r²SCAN+rVV10", "program": "dft", "energy_above_hull_meV_per_atom": 0, "magnetic_order": "none"}, "notes_on_the_results": {"notes": ["Every transition is moved up by 0.70 eV, which makes the least direct gap 2.59 eV, as in HSE06. That is also its band gap.", "The transition across r²SCAN+rVV10's least direct gap, at Γ, is weak: its Kane energy 2|p|²/m is 0.80 eV, as a mean over polarisations (0.00 across c and 2.4 along c). The first transition at that point whose mean Kane energy is 1 eV or more lies 0.44 eV higher.", "The polarisations' onsets lie close together: their spread, from where one reaches 1 per μm to where all do, is 0.06 eV.", "Up to 10 eV, the mean ε₂, smoothed by 0.1 eV, has peaks of 13 at 3.3 eV, 1.0 at 5.4 eV, 3.8 at 7.0 eV and 5.6 at 8.8 eV.", "The mean index rises by 0.5720 from 656 to 486 nm, for an Abbe number of 3.0, which doesn't count, since the crystal absorbs at or near those wavelengths.", "Sunlight (AM1.5G) offers 5.1 mA/cm² above the band gap of 2.59 eV, of which a film 500 nm thick on a mirror, with no reflection at its front, absorbs 5.0. With only the radiative loss of a perfect absorber with that gap, a film's efficiency would be 10.6%.", "Spin–orbit coupling, which is left out, narrows the least direct gap by 0.09 eV, and may move the onsets by as much.", "The remaining notes are on the crystal's structure and ground state.", "In our tests on crystals of molecules, so narrow a gap in r²SCAN+rVV10 was typically 25 to 40% narrower than HSE06's."]}, "run_times": {"this_property": ["HSE06 single point with band energies (7 atoms, 4×4×4 k-mesh, bands at 3 k-points): 23 s on 16 vCPUs (Intel Xeon).", "r²SCAN+rVV10 single point with independent-particle optics (7 atoms, 100 k-points, 66 bands, k·p interpolation between the k-points): 26 s on 4 vCPUs (AMD EPYC).", "r²SCAN+rVV10 single point with independent-particle optics (7 atoms, 100 k-points, 1 k-point for the optics, 18 empty bands): 17 s on 4 vCPUs (AMD EPYC).", "Together these used 9.0 vCPU-minutes."]}}